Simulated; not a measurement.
{"film": "amorphous WO₃", "gas": "H₂", "bond": "W–O", "reaction": "W–O + H₂ → W–H + H–O", "method": "Plane-wave PAW DFT in VASP 6.6.1, at Γ, in fixed periodic cells with one molecule and no spin. The learned potential PET-MAD, with D3(BJ), proposed paths from each bond's roomiest sides, chose the bonds that DFT repeats, and chose the optimiser's steps. r²SCAN+rVV10 converged every minimum and saddle on its own forces at 400 eV, and relaxed down both sides of each saddle. Vibrations, and the energies that an outcome or a doubt quotes, are also at those settings. The other energies are single points at those structures, at 600 eV and with harder PAW datasets for most non-metals, in r²SCAN+rVV10, r²SCAN, rev-vdW-DF2 and PBE0-D3(BJ), of which the last three may prefer other structures. The top and the products were also tried as a triplet and with opposed spins, in r²SCAN+rVV10.", "cells": "The film is modelled by 6 periodic cells, with no surface, which were chosen from 7 for a low energy and a wide gap. First the learned potential PET-MAD-S 1.6 quenched them from the melt at a median of about 70 K/ps, with springs to keep hot anions from pairing. r²SCAN, in an earlier build of our DFT code, then aged each by keeping whichever of over 100 local disturbances lowered it, and r²SCAN+rVV10 relaxed it to zero stress. The cells that are wide enough to use are open ones, with large voids and many terminal O. This record uses 3 of them, with their atoms relaxed again in VASP.", "atoms_in_a_cell": {"O": 81, "W": 27}, "check_against_measurements": "These reactions missed our check against the literature, which is thin, and covers only H₂O and H₂ at Si–O, Ge–O, Si–Si and Si–N. With zero-point energies, r²SCAN+rVV10's lowest energies of reaction were 0.5 to 1.6 eV under four measured enthalpies, in silica, a sodium silicate and amorphous silicon, with one sign right. That mean error of 1.1 eV, or 530% of their size, misses both our first mark of 35% and the looser 0.3 eV that replaced it. Looking afterwards, we found each measured value between our lowest and typical ones, so these quickly made cells' most strained bonds are probably weaker than those that such measurements see. Only two of three measured orders were right, as H₂ came out harder to free from silicon than from its nitride. Two barriers met their mark of 25% on average, which says little: H₂'s release from silicon was 36% too high, and SiO₂'s typical barrier for H₂O matched a value that a model only extrapolates from the growth of cracks.", "known_errors": "In 14 such reactions of small molecules, all four functionals put the top too low against CCSD(T), by 0.16 to 0.23 eV on average (12 to 18%). So their agreement doesn't bound the error, and a rate may be 10³ to 10⁴ times too high at 25 °C, though tunnelling would raise the true one. Their energies of reaction were 0.03 to 0.05 eV off (4 to 8%). At 26 bonds in films, none of them a sulphide or selenide, our second DFT code agreed in r²SCAN+rVV10 to about 0.01 eV (1 to 2%). So did a 2×2×2 mesh, but for In₂O₃ and silicon's Si–Si, where it was 0.05 to 0.08 eV higher (3 to 13%). The search can miss the molecule's lowest pose near a bond, which leaves a barrier too low. The rest is by the learned potential. In a cell twice as wide, tops moved by 0.05 eV on average (3%) and products by 0.08 eV (13%), mostly down. The choice of random bonds leaves a typical value unsure by about 0.2 eV (11% of a top, and 27% of an energy of reaction), and a lowest value depends on these cells' few most strained bonds. The search is less sure in a film with a metal. In three of six such cases, twice the effort found a top or products 0.3 to 0.4 eV lower (about half the lowest values' mean size). It moved medians by up to 0.4 eV (45% of their mean size) for H₂O, and by up to 1.9 eV (160%) for HBr in Al₂O₃, so a large molecule's typical values in a dense film mean little.", "definitions": "The molecule H–Y splits across one of the film's bonds M–X, to give M–Y and X–H. Here M is W, X is O, and Y is the molecule's other H. At a metal, Y usually ends among several cations, of which M is only one and needn't be the nearest, so a film's different bonds can give much the same products. H₂ might instead reduce the cations, with both H on O, which wasn't searched, and may end far lower. Energies over the free gas include the strain of making room in a cell of fixed volume, which a surface would spare, and which can outweigh the bonds' own energies in a dense film or for a large molecule. The molecule reacts alone, inside the film. A second molecule, a surface, a charge or a radical can lower the barrier greatly. Other reactions, as where H goes to an atom that isn't bonded to M, weren't searched, and may be easier or end lower. These products too may lie lower once they have moved further apart. The top is the path's highest saddle, and the barrier counts from the lowest minimum found before it, which is usually the intact molecule near the bond or bound to M. Its way through the film to that minimum isn't included, and may be the slower step. The potential also proposed other forms of the molecule and of the products near the path's two ends, and the ways between those and the path weren't followed. The energy of reaction is that of the products' lowest form found. Where the film relaxed lower once the gas was taken away, energies count from that. Rates are for one bond, by harmonic transition-state theory, with no tunnelling or back reaction. Only the molecule, M, X and X's own H vibrate, none more softly than 60 cm⁻¹. A prefactor goes with the barrier as given, and so holds the zero-point term. The rate at 1 bar is the rate once there times the chance that a molecule is there, in equilibrium with an ideal gas, and free energies have each gas at 1 bar. The film needn't last at these temperatures.", "search": "The cells have 427 such bonds. The potential searched 24 at random, and 24 more whose tops or products were their cell's lowest in a quicker look at the rest. At the random ones it found a saddle at 24. Those counts aren't DFT's.", "summary_eV": {"the lowest top over the free gas": {"note": "None is given, as at a bond that DFT didn't try or didn't finish the potential puts the path 0.5 eV or more under DFT's lowest."}, "the barrier at the bond with the lowest top": {"note": "None is given, as at a bond that DFT didn't try or didn't finish the potential puts the path 0.5 eV or more under DFT's lowest."}, "the lowest energy of reaction": {"r²SCAN+rVV10": -0.21, "r²SCAN": -0.23, "rev-vdW-DF2": -0.23, "PBE0-D3(BJ)": -0.59, "note": "H₂ might instead reduce the cations, with both H on O, which wasn't searched, and may end far lower. M and X stay bonded."}, "a typical top over the free gas": {"r²SCAN+rVV10": 1.72, "r²SCAN": 1.81, "rev-vdW-DF2": 1.73, "PBE0-D3(BJ)": 1.74, "note": "It's over 3 bonds. M and X stay bonded at 3 of them."}, "a typical barrier": {"note": "None is given at a metal, where it would mostly measure dragging a bound molecule from another cation to a crowded bond."}, "a typical energy of reaction": {"r²SCAN+rVV10": 0.77, "r²SCAN": 0.85, "rev-vdW-DF2": 0.83, "PBE0-D3(BJ)": 0.75, "note": "It's over 3 bonds. M and X stay bonded at 3 of them."}}, "methods_agree_on": {"the sign of the lowest energy of reaction": true, "the sign of a typical energy of reaction": true, "the order of the bonds' tops": false, "the order of their energies of reaction": true}, "bonds": [{"cell": 1, "atoms_M_and_X": [102, 60], "chosen_for": "being typical", "outcome": "The path has one saddle. M and X stay bonded in the products.", "over_the_free_gas_and_the_bare_film_eV": {"before the top": {"r²SCAN+rVV10": -0.08, "r²SCAN": 0.02, "rev-vdW-DF2": -0.05, "PBE0-D3(BJ)": -0.08}, "top": {"r²SCAN+rVV10": 1.74, "r²SCAN": 1.85, "rev-vdW-DF2": 1.75, "PBE0-D3(BJ)": 1.87}, "products": {"r²SCAN+rVV10": 0.9, "r²SCAN": 1.0, "rev-vdW-DF2": 0.95, "PBE0-D3(BJ)": 0.95}}, "barrier_eV": {"r²SCAN+rVV10": 1.82, "r²SCAN": 1.82, "rev-vdW-DF2": 1.8, "PBE0-D3(BJ)": 1.95}, "r²SCAN+rVV10": {"zero-point_energies_to_add_eV": {"before the top": 0.07, "top": 0.11, "products": 0.24}, "top's_imaginary_wavenumber_with_the_rest_of_the_film_held_per_cm": 1445, "bare_film": {"M's_neighbours_Å": "O 1.69, O 1.78, O 1.90, O 1.94, O 2.04", "X's_neighbours_Å": "W 1.69", "distances_Å": {"M–X": 1.69}, "Bader_charges": {"M": 2.98, "X": -0.78}, "gap_at_Γ_eV": {"r²SCAN+rVV10": 2.77, "PBE0-D3(BJ)": 4.51}}, "before the top": {"distances_Å": {"M–X": 1.69, "M–Y": 4.15, "Y–H": 0.75, "X–H": 3.3}, "Bader_charges": {"M": 2.98, "X": -0.79, "Y": 0.02, "H": -0.01}, "Y's_neighbours_Å": "H 0.75", "gap_at_Γ_eV": {"r²SCAN+rVV10": 2.79, "PBE0-D3(BJ)": 4.54}}, "top": {"distances_Å": {"M–X": 1.81, "M–Y": 1.93, "Y–H": 1.13, "X–H": 1.18}, "Bader_charges": {"M": 2.97, "X": -0.93, "Y": -0.38, "H": 0.46}, "gap_at_Γ_eV": {"r²SCAN+rVV10": 1.91, "PBE0-D3(BJ)": 3.5}}, "products": {"distances_Å": {"M–X": 1.86, "M–Y": 1.73, "Y–H": 2.33, "X–H": 0.97}, "Bader_charges": {"M": 2.88, "X": -1.09, "Y": -0.31, "H": 0.68}, "Y's_neighbours_Å": "W 1.73", "gap_at_Γ_eV": {"r²SCAN+rVV10": 2.03, "PBE0-D3(BJ)": 3.66}}, "atoms_about_M_at_the_top_Å": "W(M) 0.00 0.00 0.00; O 1.71 0.45 -0.17; O(X) -0.79 1.24 -1.07; O -0.07 -1.48 -1.14; H(Y) -1.89 0.10 0.41; H(H) -1.70 0.82 -0.44; O -0.19 -1.41 1.37; O -0.11 1.05 1.80; O -0.33 -0.41 -3.35; O -2.97 -2.18 1.52; O -3.72 -0.82 -1.54", "rates": {"25 °C": {"log10_prefactor_per_s": 11.0, "log10_rate_once_there_per_s": -19.8, "log10_rate_at_1_bar_per_s": -23.6, "its_range_over_the_methods": [-25.8, -23.6], "free_energy_of_reaction_eV": 1.45}, "400 °C": {"log10_prefactor_per_s": 10.8, "log10_rate_once_there_per_s": -2.8, "log10_rate_at_1_bar_per_s": -6.8, "its_range_over_the_methods": [-7.8, -6.8], "free_energy_of_reaction_eV": 1.93}, "900 °C": {"log10_prefactor_per_s": 10.6, "log10_rate_once_there_per_s": 2.8, "log10_rate_at_1_bar_per_s": -1.1, "its_range_over_the_methods": [-1.7, -1.1], "free_energy_of_reaction_eV": 2.57}}}}, {"cell": 1, "atoms_M_and_X": [107, 21], "chosen_for": "a low top", "no_result": "r²SCAN+rVV10 gave no result here. The search hadn't ended after 105 DFT calculations."}, {"cell": 2, "atoms_M_and_X": [85, 41], "chosen_for": "being typical", "outcome": "The path has one saddle. M and X stay bonded in the products.", "over_the_free_gas_and_the_bare_film_eV": {"before the top": {"r²SCAN+rVV10": -0.09, "r²SCAN": -0.02, "rev-vdW-DF2": -0.1, "PBE0-D3(BJ)": -0.12}, "top": {"r²SCAN+rVV10": 1.64, "r²SCAN": 1.72, "rev-vdW-DF2": 1.65, "PBE0-D3(BJ)": 1.63}, "products": {"r²SCAN+rVV10": 0.83, "r²SCAN": 0.89, "rev-vdW-DF2": 0.88, "PBE0-D3(BJ)": 0.67}}, "barrier_eV": {"r²SCAN+rVV10": 1.74, "r²SCAN": 1.74, "rev-vdW-DF2": 1.75, "PBE0-D3(BJ)": 1.75}, "r²SCAN+rVV10": {"zero-point_energies_to_add_eV": {"before the top": 0.03, "top": 0.12, "products": 0.27}, "top's_imaginary_wavenumber_with_the_rest_of_the_film_held_per_cm": 1287, "bare_film": {"M's_neighbours_Å": "O 1.70, O 1.83, O 1.95, O 1.96, O 1.96, O 2.42", "X's_neighbours_Å": "W 1.83, W 2.07", "angles_at_X_from_M_degrees": [112], "distances_Å": {"M–X": 1.83}, "Bader_charges": {"M": 2.98, "X": -1.06}, "gap_at_Γ_eV": {"r²SCAN+rVV10": 2.59, "PBE0-D3(BJ)": 4.34}}, "before the top": {"distances_Å": {"M–X": 1.83, "M–Y": 3.85, "Y–H": 0.75, "X–H": 3.61}, "Bader_charges": {"M": 2.98, "X": -1.06, "Y": 0.01, "H": -0.01}, "Y's_neighbours_Å": "H 0.75", "gap_at_Γ_eV": {"r²SCAN+rVV10": 2.59, "PBE0-D3(BJ)": 4.34}}, "top": {"distances_Å": {"M–X": 2.0, "M–Y": 1.89, "Y–H": 1.02, "X–H": 1.22}, "Bader_charges": {"M": 2.89, "X": -1.15, "Y": -0.28, "H": 0.43}, "gap_at_Γ_eV": {"r²SCAN+rVV10": 1.85, "PBE0-D3(BJ)": 3.45}}, "products": {"distances_Å": {"M–X": 2.03, "M–Y": 1.7, "Y–H": 2.29, "X–H": 0.98}, "Bader_charges": {"M": 2.78, "X": -1.27, "Y": -0.22, "H": 0.69}, "Y's_neighbours_Å": "W 1.70", "gap_at_Γ_eV": {"r²SCAN+rVV10": 1.59, "PBE0-D3(BJ)": 3.18}}, "atoms_about_M_at_the_top_Å": "W(M) 0.00 0.00 0.00; O 1.61 0.42 -0.34; H(Y) 0.32 1.32 1.32; O 0.23 -1.87 -0.37; O -0.61 0.12 -1.87; H(H) -0.59 1.63 0.97; O -0.40 -0.76 1.80; O(X) -1.44 1.39 0.13; O -2.35 -0.97 -0.17; W -3.35 0.61 0.05; O -3.11 0.15 2.06; O -3.28 0.78 -1.80; O -1.76 2.58 2.77; O 0.45 1.26 4.10; O -3.71 2.33 0.76; O -1.61 4.27 0.57", "rates": {"25 °C": {"log10_prefactor_per_s": 9.3, "log10_rate_once_there_per_s": -20.1, "log10_rate_at_1_bar_per_s": -22.3, "its_range_over_the_methods": [-23.6, -22.1], "free_energy_of_reaction_eV": 1.4}, "400 °C": {"log10_prefactor_per_s": 9.2, "log10_rate_once_there_per_s": -3.8, "log10_rate_at_1_bar_per_s": -6.3, "its_range_over_the_methods": [-6.9, -6.2], "free_energy_of_reaction_eV": 1.9}, "900 °C": {"log10_prefactor_per_s": 9.1, "log10_rate_once_there_per_s": 1.6, "log10_rate_at_1_bar_per_s": -0.9, "its_range_over_the_methods": [-1.2, -0.8], "free_energy_of_reaction_eV": 2.58}}}}, {"cell": 2, "atoms_M_and_X": [86, 35], "chosen_for": "a low top", "no_result": "r²SCAN+rVV10 gave no result here. The search hadn't ended after 176 DFT calculations."}, {"cell": 2, "atoms_M_and_X": [89, 29], "chosen_for": "being typical", "outcome": "The path has one saddle. With the rest of the film held, the reacting atoms have no unstable vibration at the top, so their softest stands in for it, and any rate is rougher. M and X stay bonded in the products.", "over_the_free_gas_and_the_bare_film_eV": {"before the top": {"r²SCAN+rVV10": -0.12, "r²SCAN": -0.05, "rev-vdW-DF2": -0.11, "PBE0-D3(BJ)": -0.15}, "top": {"r²SCAN+rVV10": 1.79, "r²SCAN": 1.85, "rev-vdW-DF2": 1.8, "PBE0-D3(BJ)": 1.73}, "products": {"r²SCAN+rVV10": 0.56, "r²SCAN": 0.65, "rev-vdW-DF2": 0.67, "PBE0-D3(BJ)": 0.62}}, "barrier_eV": {"r²SCAN+rVV10": 1.91, "r²SCAN": 1.9, "rev-vdW-DF2": 1.92, "PBE0-D3(BJ)": 1.88}, "r²SCAN+rVV10": {"zero-point_energies_to_add_eV": {"before the top": 0.04, "top": 0.16, "products": 0.25}, "bare_film": {"M's_neighbours_Å": "O 1.70, O 1.72, O 1.97, O 2.02, O 2.05", "X's_neighbours_Å": "W 1.81, W 2.02", "angles_at_X_from_M_degrees": [170], "distances_Å": {"M–X": 2.02}, "Bader_charges": {"M": 2.9, "X": -1.07}, "gap_at_Γ_eV": {"r²SCAN+rVV10": 2.59, "PBE0-D3(BJ)": 4.34}}, "before the top": {"distances_Å": {"M–X": 2.02, "M–Y": 3.25, "Y–H": 0.75, "X–H": 2.98}, "Bader_charges": {"M": 2.9, "X": -1.07, "Y": 0.01, "H": 0.0}, "Y's_neighbours_Å": "H 0.75", "gap_at_Γ_eV": {"r²SCAN+rVV10": 2.6, "PBE0-D3(BJ)": 4.34}}, "top": {"distances_Å": {"M–X": 2.45, "M–Y": 1.84, "Y–H": 1.54, "X–H": 1.0}, "Bader_charges": {"M": 2.77, "X": -1.19, "Y": -0.46, "H": 0.66}, "gap_at_Γ_eV": {"r²SCAN+rVV10": 1.61, "PBE0-D3(BJ)": 3.21}}, "products": {"distances_Å": {"M–X": 2.24, "M–Y": 1.73, "Y–H": 2.8, "X–H": 0.97}, "Bader_charges": {"M": 2.82, "X": -1.18, "Y": -0.32, "H": 0.66}, "Y's_neighbours_Å": "W 1.73", "other_bonds_changed": {"made": {"O–W": 1}}, "gap_at_Γ_eV": {"r²SCAN+rVV10": 2.44, "PBE0-D3(BJ)": 4.17}}, "atoms_about_M_at_the_top_Å": "W(M) 0.00 0.00 0.00; O -0.81 0.21 1.49; O -1.07 0.33 -1.32; H(Y) 1.77 -0.31 0.43; O 0.06 -1.97 -0.20; O 0.88 1.85 -0.13; H(H) 2.16 -0.28 -1.06; O(X) 1.60 -0.08 -1.86; O 2.73 -2.77 -0.62; W 1.73 -0.32 -3.70; O 0.89 -2.12 -3.43; O 0.08 0.52 -4.33; O 2.56 1.33 -4.07; O 3.45 -1.00 -3.49", "rates": {"25 °C": {"log10_prefactor_per_s": 8.7, "log10_rate_once_there_per_s": -23.6, "log10_rate_at_1_bar_per_s": -25.4, "its_range_over_the_methods": [-26.5, -24.5], "free_energy_of_reaction_eV": 1.12}, "400 °C": {"log10_prefactor_per_s": 9.1, "log10_rate_once_there_per_s": -5.2, "log10_rate_at_1_bar_per_s": -7.6, "its_range_over_the_methods": [-8.1, -7.2], "free_energy_of_reaction_eV": 1.61}, "900 °C": {"log10_prefactor_per_s": 9.0, "log10_rate_once_there_per_s": 0.8, "log10_rate_at_1_bar_per_s": -1.6, "its_range_over_the_methods": [-1.9, -1.4], "free_energy_of_reaction_eV": 2.27}}}}, {"cell": 2, "atoms_M_and_X": [95, 1], "chosen_for": "a low top", "no_result": "r²SCAN+rVV10 gave no result here. The search hadn't ended after 150 DFT calculations."}, {"cell": 3, "atoms_M_and_X": [89, 65], "chosen_for": "a low top", "no_result": "r²SCAN+rVV10 gave no result here. The search hadn't ended after 84 DFT calculations."}, {"cell": 3, "atoms_M_and_X": [92, 63], "chosen_for": "low products", "outcome": "The path has one saddle. M and X stay bonded in the products.", "over_the_free_gas_and_the_bare_film_eV": {"before the top": {"r²SCAN+rVV10": -0.1, "r²SCAN": -0.04, "rev-vdW-DF2": -0.05, "PBE0-D3(BJ)": -0.12}, "top": {"r²SCAN+rVV10": 1.32, "r²SCAN": 1.38, "rev-vdW-DF2": 1.36, "PBE0-D3(BJ)": 1.28}, "products": {"r²SCAN+rVV10": -0.21, "r²SCAN": -0.23, "rev-vdW-DF2": -0.23, "PBE0-D3(BJ)": -0.59}}, "barrier_eV": {"r²SCAN+rVV10": 1.42, "r²SCAN": 1.42, "rev-vdW-DF2": 1.41, "PBE0-D3(BJ)": 1.4}, "r²SCAN+rVV10": {"zero-point_energies_to_add_eV": {"before the top": 0.08, "top": 0.1, "products": 0.22}, "top's_imaginary_wavenumber_with_the_rest_of_the_film_held_per_cm": 1384, "bare_film": {"M's_neighbours_Å": "O 1.70, O 1.77, O 1.82, O 1.85", "X's_neighbours_Å": "W 1.70", "distances_Å": {"M–X": 1.7}, "Bader_charges": {"M": 2.89, "X": -0.84}, "gap_at_Γ_eV": {"r²SCAN+rVV10": 2.69, "PBE0-D3(BJ)": 4.42}}, "before the top": {"distances_Å": {"M–X": 1.7, "M–Y": 2.64, "Y–H": 0.75, "X–H": 2.67}, "Bader_charges": {"M": 2.89, "X": -0.83, "Y": 0.03, "H": -0.01}, "Y's_neighbours_Å": "H 0.75", "gap_at_Γ_eV": {"r²SCAN+rVV10": 2.7, "PBE0-D3(BJ)": 4.42}}, "top": {"distances_Å": {"M–X": 1.81, "M–Y": 1.87, "Y–H": 1.2, "X–H": 1.18}, "Bader_charges": {"M": 2.88, "X": -0.96, "Y": -0.36, "H": 0.47}, "gap_at_Γ_eV": {"r²SCAN+rVV10": 2.62, "PBE0-D3(BJ)": 4.2}}, "products": {"distances_Å": {"M–X": 1.82, "M–Y": 1.7, "Y–H": 2.75, "X–H": 1.0}, "Bader_charges": {"M": 2.76, "X": -1.11, "Y": -0.26, "H": 0.7}, "Y's_neighbours_Å": "W 1.70", "other_bonds_changed": {"parted": {"O–W": 1}}, "gap_at_Γ_eV": {"r²SCAN+rVV10": 2.73, "PBE0-D3(BJ)": 4.37}}, "atoms_about_M_at_the_top_Å": "W(M) 0.00 0.00 0.00; O 0.86 -0.90 1.22; O(X) -1.65 0.48 0.55; O 1.03 0.99 -1.20; O -0.16 -1.42 -1.20; H(Y) 0.19 1.59 0.97; H(H) -0.98 1.34 0.98; O 1.11 0.63 3.56", "rates": {"25 °C": {"log10_prefactor_per_s": 11.6, "log10_rate_once_there_per_s": -12.4, "log10_rate_at_1_bar_per_s": -16.2, "its_range_over_the_methods": [-17.3, -15.5], "free_energy_of_reaction_eV": 0.31}, "400 °C": {"log10_prefactor_per_s": 11.4, "log10_rate_once_there_per_s": 0.8, "log10_rate_at_1_bar_per_s": -3.4, "its_range_over_the_methods": [-3.8, -3.0], "free_energy_of_reaction_eV": 0.8}, "900 °C": {"log10_prefactor_per_s": 11.2, "log10_rate_once_there_per_s": 5.1, "log10_rate_at_1_bar_per_s": 1.0, "its_range_over_the_methods": [0.8, 1.2], "free_energy_of_reaction_eV": 1.45}}}}], "run_times": ["r²SCAN+rVV10 relaxation of the film alone, in VASP, 3 runs (108 atoms): 935 to 4,191 s each on 16 vCPUs (AMD EPYC, Intel Xeon).", "a search for the reaction's paths with the learned potential PET-MAD and D3(BJ), 3 runs (110 atoms): 4,437 to 5,687 s each on 8 vCPUs (AMD EPYC).", "r²SCAN+rVV10 search for the saddle and its two sides, in VASP, with the learned potential PET-MAD choosing the steps, 8 runs (110 atoms): 9,653 to 29,077 s each on 16 vCPUs (AMD EPYC, Intel Xeon).", "r²SCAN+rVV10 relaxation of the products, in VASP, with the learned potential PET-MAD choosing the steps, 8 runs (110 atoms): 787 to 9,287 s each on 16 vCPUs (AMD EPYC, Intel Xeon).", "single points in r²SCAN+rVV10, then rev-vdW-DF2, then r²SCAN, then PBE0-D3(BJ), in VASP, 16 runs (2 to 110 atoms): 162 to 10,398 s each on 16 vCPUs (AMD EPYC, Intel Xeon).", "r²SCAN+rVV10 vibrations of the reacting atoms, by finite differences, in VASP, 16 runs (108 to 110 atoms): 1,522 to 4,136 s each on 16 vCPUs (AMD EPYC, Intel Xeon).", "r²SCAN+rVV10 single points with no spin, opposed spins and as a triplet, in VASP, 8 runs (110 atoms): 3,326 to 7,733 s each on 16 vCPUs (AMD EPYC, Intel Xeon).", "r²SCAN+rVV10 relaxation of the film once the gas is taken out, in VASP, with the learned potential PET-MAD choosing the steps, 5 runs (108 atoms): 542 to 3,660 s each on 16 vCPUs (AMD EPYC, Intel Xeon).", "r²SCAN+rVV10 relaxation and vibrations of the free gas, in VASP (2 atoms): 198 s on 16 vCPUs (AMD EPYC)."]}